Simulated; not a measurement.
{"series": "Core levels after adsorption of SiMe2(NMe2)2 on monoclinic HfO₂(-111)", "what_changes": "how the surface is ended", "about": "These values are gathered from the members' own records, and the series may have further members that aren't given here. A pair of members is compared in the methods that have both. The methods disagree on it if two put it in opposite orders, each by more than any stated margin, and it's otherwise too close to tell if one is within that margin. Signs are counted likewise. A percentage is null where the mean size is within the margin. Agreement between methods doesn't show that they're right.", "quantities": [{"quantity": "Si 2p3/2 binding energy from the clean face's vacuum level, in eV", "methods_and_checks": ["Plane-wave PAW DFT in VASP 6.6.1, as the difference of total energies with and without a core hole, corrected on a surface for the hole's periodic images. Each functional takes the same structure, which r²SCAN+rVV10 in our DFT code relaxed, mostly from a learned potential's proposal. Each element's binding energies are tied to one measured line, so the functionals' agreement on their size shows little, and it's their changes between members that test them. The runs have a frozen core, and on our test molecules r²SCAN's 2p shifts of Al, Si, P and S were on average 6 to 7% larger than all-electron PySCF's, by up to 0.6 eV, and some metals' were off by as large a share or more. A small shift whose initial- and final-state parts nearly cancel can be off by a larger one. A member with unlike atoms of an element gives the sort that its note names. Unless the quantity names an element, that atom can be of another element from one member to the next, as the one that binds comes first. Outside metals each face has its own zero, its vacuum level, so a change of binding energy between faces includes that of their potentials, and spectra wouldn't show it as it stands. Members can differ in their site and coverage, and their own records have the known errors."], "members": [{"member": "bare monoclinic HfO₂(-111)", "note": "2p3/2 of Si in SiMe2(NMe2)2, bonded to 2 N and 2 C; its sort is unchecked against measurements", "r²SCAN": 106.77, "HSE06": 106.82, "PBEsol": 106.71}, {"member": "fluorinated monoclinic HfO₂(-111), with 18.3 F per nm²", "note": "2p3/2 of Si in SiMe2(NMe2)2, bonded to 2 N and 2 C; its sort is unchecked against measurements", "r²SCAN": 108.93, "HSE06": 109.05, "PBEsol": 108.8}, {"member": "hydroxylated monoclinic HfO₂(-111), with 2.3 terminal OH and 2.3 bridging OH per nm²", "note": "2p3/2 of Si in SiMe2(NMe2)2, bonded to 2 N and 2 C; its sort is unchecked against measurements", "r²SCAN": 106.26, "HSE06": 106.3, "PBEsol": 106.18}], "agreement": {"margin": 0.1, "all methods": {"on_each_member's_sign": {"agree": 3, "disagree": 0}, "on_each_pair's_order": {"agree": 3, "disagree": 0}}, "HSE06 against r²SCAN": {"on_each_member's_sign": {"agree": 3, "disagree": 0}, "on_each_pair's_order": {"agree": 3, "disagree": 0}, "mean_difference": 0.07, "mean_absolute_difference_as_percent_of_the_mean_size": 0.1, "mean_absolute_difference_in_changes_between_members_as_percent_of_their_mean_size": 3.0}, "PBEsol against r²SCAN": {"on_each_member's_sign": {"agree": 3, "disagree": 0}, "on_each_pair's_order": {"agree": 3, "disagree": 0}, "mean_difference": -0.09, "mean_absolute_difference_as_percent_of_the_mean_size": 0.1, "mean_absolute_difference_in_changes_between_members_as_percent_of_their_mean_size": 2.6}}}, {"quantity": "shift from free SiMe2(NMe2)2's Si bonded to 2 N and 2 C, in eV", "methods_and_checks": ["Plane-wave PAW DFT in VASP 6.6.1, as the difference of total energies with and without a core hole, corrected on a surface for the hole's periodic images. Each functional takes the same structure, which r²SCAN+rVV10 in our DFT code relaxed, mostly from a learned potential's proposal. Each element's binding energies are tied to one measured line, so the functionals' agreement on their size shows little, and it's their changes between members that test them. The runs have a frozen core, and on our test molecules r²SCAN's 2p shifts of Al, Si, P and S were on average 6 to 7% larger than all-electron PySCF's, by up to 0.6 eV, and some metals' were off by as large a share or more. A small shift whose initial- and final-state parts nearly cancel can be off by a larger one. A member with unlike atoms of an element gives the sort that its note names. Unless the quantity names an element, that atom can be of another element from one member to the next, as the one that binds comes first. Outside metals each face has its own zero, its vacuum level, so a change of binding energy between faces includes that of their potentials, and spectra wouldn't show it as it stands. Members can differ in their site and coverage, and their own records have the known errors."], "members": [{"member": "bare monoclinic HfO₂(-111)", "note": "2p3/2 of Si in SiMe2(NMe2)2, bonded to 2 N and 2 C; counted from free SiMe2(NMe2)2's Si bonded to 2 N and 2 C; its sort is unchecked against measurements", "r²SCAN": 0.83, "HSE06": 0.85, "PBEsol": 0.8}, {"member": "fluorinated monoclinic HfO₂(-111), with 18.3 F per nm²", "note": "2p3/2 of Si in SiMe2(NMe2)2, bonded to 2 N and 2 C; counted from free SiMe2(NMe2)2's Si bonded to 2 N and 2 C; its sort is unchecked against measurements", "r²SCAN": 2.99, "HSE06": 3.08, "PBEsol": 2.89}, {"member": "hydroxylated monoclinic HfO₂(-111), with 2.3 terminal OH and 2.3 bridging OH per nm²", "note": "2p3/2 of Si in SiMe2(NMe2)2, bonded to 2 N and 2 C; counted from free SiMe2(NMe2)2's Si bonded to 2 N and 2 C; its sort is unchecked against measurements", "r²SCAN": 0.32, "HSE06": 0.33, "PBEsol": 0.28}], "agreement": {"margin": 0.1, "all methods": {"on_each_member's_sign": {"agree": 3, "disagree": 0}, "on_each_pair's_order": {"agree": 3, "disagree": 0}}, "HSE06 against r²SCAN": {"on_each_member's_sign": {"agree": 3, "disagree": 0}, "on_each_pair's_order": {"agree": 3, "disagree": 0}, "mean_difference": 0.04, "mean_absolute_difference_as_percent_of_the_mean_size": 2.9, "mean_absolute_difference_in_changes_between_members_as_percent_of_their_mean_size": 3.0}, "PBEsol against r²SCAN": {"on_each_member's_sign": {"agree": 3, "disagree": 0}, "on_each_pair's_order": {"agree": 3, "disagree": 0}, "mean_difference": -0.0567, "mean_absolute_difference_as_percent_of_the_mean_size": 4.1, "mean_absolute_difference_in_changes_between_members_as_percent_of_their_mean_size": 2.6}}}, {"quantity": "N 1s binding energy from the clean face's vacuum level, in eV", "methods_and_checks": ["Plane-wave PAW DFT in VASP 6.6.1, as the difference of total energies with and without a core hole, corrected on a surface for the hole's periodic images. Each functional takes the same structure, which r²SCAN+rVV10 in our DFT code relaxed, mostly from a learned potential's proposal. Each element's binding energies are tied to one measured line, so the functionals' agreement on their size shows little, and it's their changes between members that test them. The runs have a frozen core, and on our test molecules r²SCAN's 2p shifts of Al, Si, P and S were on average 6 to 7% larger than all-electron PySCF's, by up to 0.6 eV, and some metals' were off by as large a share or more. A small shift whose initial- and final-state parts nearly cancel can be off by a larger one. A member with unlike atoms of an element gives the sort that its note names. Unless the quantity names an element, that atom can be of another element from one member to the next, as the one that binds comes first. Outside metals each face has its own zero, its vacuum level, so a change of binding energy between faces includes that of their potentials, and spectra wouldn't show it as it stands. Members can differ in their site and coverage, and their own records have the known errors."], "members": [{"member": "bare monoclinic HfO₂(-111)", "note": "1s of N in SiMe2(NMe2)2, bonded to 2 C and Si, and to Hf of the surface; its sort is unchecked against measurements", "r²SCAN": 404.53, "HSE06": 404.6, "PBEsol": 404.64}, {"member": "fluorinated monoclinic HfO₂(-111), with 18.3 F per nm²", "note": "1s of N in SiMe2(NMe2)2, bonded to 2 C and Si, and to Hf of the surface; its sort is unchecked against measurements", "r²SCAN": 406.58, "HSE06": 406.73, "PBEsol": 406.63}, {"member": "hydroxylated monoclinic HfO₂(-111), with 2.3 terminal OH and 2.3 bridging OH per nm²", "note": "1s of N in SiMe2(NMe2)2, bonded to 2 C and Si, and to Hf of the surface; its sort is unchecked against measurements", "r²SCAN": 404.07, "HSE06": 404.15, "PBEsol": 404.17}], "agreement": {"margin": 0.1, "all methods": {"on_each_member's_sign": {"agree": 3, "disagree": 0}, "on_each_pair's_order": {"agree": 3, "disagree": 0}}, "HSE06 against r²SCAN": {"on_each_member's_sign": {"agree": 3, "disagree": 0}, "on_each_pair's_order": {"agree": 3, "disagree": 0}, "mean_difference": 0.1, "mean_absolute_difference_as_percent_of_the_mean_size": 0.0, "mean_absolute_difference_in_changes_between_members_as_percent_of_their_mean_size": 3.2}, "PBEsol against r²SCAN": {"on_each_member's_sign": {"agree": 3, "disagree": 0}, "on_each_pair's_order": {"agree": 3, "disagree": 0}, "mean_difference": 0.0867, "mean_absolute_difference_as_percent_of_the_mean_size": 0.0, "mean_absolute_difference_in_changes_between_members_as_percent_of_their_mean_size": 2.4}}}, {"quantity": "shift from free SiMe2(NMe2)2's N bonded to 2 C and Si, in eV", "methods_and_checks": ["Plane-wave PAW DFT in VASP 6.6.1, as the difference of total energies with and without a core hole, corrected on a surface for the hole's periodic images. Each functional takes the same structure, which r²SCAN+rVV10 in our DFT code relaxed, mostly from a learned potential's proposal. Each element's binding energies are tied to one measured line, so the functionals' agreement on their size shows little, and it's their changes between members that test them. The runs have a frozen core, and on our test molecules r²SCAN's 2p shifts of Al, Si, P and S were on average 6 to 7% larger than all-electron PySCF's, by up to 0.6 eV, and some metals' were off by as large a share or more. A small shift whose initial- and final-state parts nearly cancel can be off by a larger one. A member with unlike atoms of an element gives the sort that its note names. Unless the quantity names an element, that atom can be of another element from one member to the next, as the one that binds comes first. Outside metals each face has its own zero, its vacuum level, so a change of binding energy between faces includes that of their potentials, and spectra wouldn't show it as it stands. Members can differ in their site and coverage, and their own records have the known errors."], "members": [{"member": "bare monoclinic HfO₂(-111)", "note": "1s of N in SiMe2(NMe2)2, bonded to 2 C and Si, and to Hf of the surface; counted from free SiMe2(NMe2)2's N bonded to 2 C and Si; its sort is unchecked against measurements", "r²SCAN": 0.88, "HSE06": 0.92, "PBEsol": 0.83}, {"member": "fluorinated monoclinic HfO₂(-111), with 18.3 F per nm²", "note": "1s of N in SiMe2(NMe2)2, bonded to 2 C and Si, and to Hf of the surface; counted from free SiMe2(NMe2)2's N bonded to 2 C and Si; its sort is unchecked against measurements", "r²SCAN": 2.93, "HSE06": 3.05, "PBEsol": 2.82}, {"member": "hydroxylated monoclinic HfO₂(-111), with 2.3 terminal OH and 2.3 bridging OH per nm²", "note": "1s of N in SiMe2(NMe2)2, bonded to 2 C and Si, and to Hf of the surface; counted from free SiMe2(NMe2)2's N bonded to 2 C and Si; its sort is unchecked against measurements", "r²SCAN": 0.42, "HSE06": 0.47, "PBEsol": 0.36}], "agreement": {"margin": 0.1, "all methods": {"on_each_member's_sign": {"agree": 3, "disagree": 0}, "on_each_pair's_order": {"agree": 3, "disagree": 0}}, "HSE06 against r²SCAN": {"on_each_member's_sign": {"agree": 3, "disagree": 0}, "on_each_pair's_order": {"agree": 3, "disagree": 0}, "mean_difference": 0.07, "mean_absolute_difference_as_percent_of_the_mean_size": 5.0, "mean_absolute_difference_in_changes_between_members_as_percent_of_their_mean_size": 3.2}, "PBEsol against r²SCAN": {"on_each_member's_sign": {"agree": 3, "disagree": 0}, "on_each_pair's_order": {"agree": 3, "disagree": 0}, "mean_difference": -0.0733, "mean_absolute_difference_as_percent_of_the_mean_size": 5.2, "mean_absolute_difference_in_changes_between_members_as_percent_of_their_mean_size": 2.4}}}, {"quantity": "C 1s binding energy from the clean face's vacuum level, in eV", "methods_and_checks": ["Plane-wave PAW DFT in VASP 6.6.1, as the difference of total energies with and without a core hole, corrected on a surface for the hole's periodic images. Each functional takes the same structure, which r²SCAN+rVV10 in our DFT code relaxed, mostly from a learned potential's proposal. Each element's binding energies are tied to one measured line, so the functionals' agreement on their size shows little, and it's their changes between members that test them. The runs have a frozen core, and on our test molecules r²SCAN's 2p shifts of Al, Si, P and S were on average 6 to 7% larger than all-electron PySCF's, by up to 0.6 eV, and some metals' were off by as large a share or more. A small shift whose initial- and final-state parts nearly cancel can be off by a larger one. A member with unlike atoms of an element gives the sort that its note names. Unless the quantity names an element, that atom can be of another element from one member to the next, as the one that binds comes first. Outside metals each face has its own zero, its vacuum level, so a change of binding energy between faces includes that of their potentials, and spectra wouldn't show it as it stands. Members can differ in their site and coverage, and their own records have the known errors."], "members": [{"member": "bare monoclinic HfO₂(-111)", "note": "1s of C in SiMe2(NMe2)2, bonded to 3 H and N; its sort is unchecked against measurements", "r²SCAN": 291.06, "HSE06": 291.09, "PBEsol": 291.01}, {"member": "fluorinated monoclinic HfO₂(-111), with 18.3 F per nm²", "note": "1s of C in SiMe2(NMe2)2, bonded to 3 H and N; its sort is unchecked against measurements", "r²SCAN": 292.91, "HSE06": 293.01, "PBEsol": 292.79}, {"member": "hydroxylated monoclinic HfO₂(-111), with 2.3 terminal OH and 2.3 bridging OH per nm²", "note": "1s of C in SiMe2(NMe2)2, bonded to 3 H and N; its sort is unchecked against measurements", "r²SCAN": 290.55, "HSE06": 290.59, "PBEsol": 290.48}], "agreement": {"margin": 0.1, "all methods": {"on_each_member's_sign": {"agree": 3, "disagree": 0}, "on_each_pair's_order": {"agree": 3, "disagree": 0}}, "HSE06 against r²SCAN": {"on_each_member's_sign": {"agree": 3, "disagree": 0}, "on_each_pair's_order": {"agree": 3, "disagree": 0}, "mean_difference": 0.0567, "mean_absolute_difference_as_percent_of_the_mean_size": 0.0, "mean_absolute_difference_in_changes_between_members_as_percent_of_their_mean_size": 3.0}, "PBEsol against r²SCAN": {"on_each_member's_sign": {"agree": 3, "disagree": 0}, "on_each_pair's_order": {"agree": 3, "disagree": 0}, "mean_difference": -0.08, "mean_absolute_difference_as_percent_of_the_mean_size": 0.0, "mean_absolute_difference_in_changes_between_members_as_percent_of_their_mean_size": 3.0}}}, {"quantity": "shift from free SiMe2(NMe2)2's C bonded to 3 H and N, in eV", "methods_and_checks": ["Plane-wave PAW DFT in VASP 6.6.1, as the difference of total energies with and without a core hole, corrected on a surface for the hole's periodic images. Each functional takes the same structure, which r²SCAN+rVV10 in our DFT code relaxed, mostly from a learned potential's proposal. Each element's binding energies are tied to one measured line, so the functionals' agreement on their size shows little, and it's their changes between members that test them. The runs have a frozen core, and on our test molecules r²SCAN's 2p shifts of Al, Si, P and S were on average 6 to 7% larger than all-electron PySCF's, by up to 0.6 eV, and some metals' were off by as large a share or more. A small shift whose initial- and final-state parts nearly cancel can be off by a larger one. A member with unlike atoms of an element gives the sort that its note names. Unless the quantity names an element, that atom can be of another element from one member to the next, as the one that binds comes first. Outside metals each face has its own zero, its vacuum level, so a change of binding energy between faces includes that of their potentials, and spectra wouldn't show it as it stands. Members can differ in their site and coverage, and their own records have the known errors."], "members": [{"member": "bare monoclinic HfO₂(-111)", "note": "1s of C in SiMe2(NMe2)2, bonded to 3 H and N; counted from free SiMe2(NMe2)2's C bonded to 3 H and N; its sort is unchecked against measurements", "r²SCAN": 0.02, "HSE06": 0.04, "PBEsol": 0.0}, {"member": "fluorinated monoclinic HfO₂(-111), with 18.3 F per nm²", "note": "1s of C in SiMe2(NMe2)2, bonded to 3 H and N; counted from free SiMe2(NMe2)2's C bonded to 3 H and N; its sort is unchecked against measurements", "r²SCAN": 1.88, "HSE06": 1.96, "PBEsol": 1.77}, {"member": "hydroxylated monoclinic HfO₂(-111), with 2.3 terminal OH and 2.3 bridging OH per nm²", "note": "1s of C in SiMe2(NMe2)2, bonded to 3 H and N; counted from free SiMe2(NMe2)2's C bonded to 3 H and N; its sort is unchecked against measurements", "r²SCAN": -0.49, "HSE06": -0.46, "PBEsol": -0.53}], "agreement": {"margin": 0.1, "all methods": {"on_each_member's_sign": {"agree": 2, "disagree": 0, "too_close_to_tell": 1}, "on_each_pair's_order": {"agree": 3, "disagree": 0}}, "HSE06 against r²SCAN": {"on_each_member's_sign": {"agree": 2, "disagree": 0, "too_close_to_tell": 1}, "on_each_pair's_order": {"agree": 3, "disagree": 0}, "mean_difference": 0.0433, "mean_absolute_difference_as_percent_of_the_mean_size": 5.4, "mean_absolute_difference_in_changes_between_members_as_percent_of_their_mean_size": 2.5}, "PBEsol against r²SCAN": {"on_each_member's_sign": {"agree": 2, "disagree": 0, "too_close_to_tell": 1}, "on_each_pair's_order": {"agree": 3, "disagree": 0}, "mean_difference": -0.0567, "mean_absolute_difference_as_percent_of_the_mean_size": 7.1, "mean_absolute_difference_in_changes_between_members_as_percent_of_their_mean_size": 3.8}}}, {"quantity": "shift from free SiMe2(NMe2)2's C bonded to 3 H and Si, in eV", "methods_and_checks": ["Plane-wave PAW DFT in VASP 6.6.1, as the difference of total energies with and without a core hole, corrected on a surface for the hole's periodic images. Each functional takes the same structure, which r²SCAN+rVV10 in our DFT code relaxed, mostly from a learned potential's proposal. Each element's binding energies are tied to one measured line, so the functionals' agreement on their size shows little, and it's their changes between members that test them. The runs have a frozen core, and on our test molecules r²SCAN's 2p shifts of Al, Si, P and S were on average 6 to 7% larger than all-electron PySCF's, by up to 0.6 eV, and some metals' were off by as large a share or more. A small shift whose initial- and final-state parts nearly cancel can be off by a larger one. A member with unlike atoms of an element gives the sort that its note names. Unless the quantity names an element, that atom can be of another element from one member to the next, as the one that binds comes first. Outside metals each face has its own zero, its vacuum level, so a change of binding energy between faces includes that of their potentials, and spectra wouldn't show it as it stands. Members can differ in their site and coverage, and their own records have the known errors."], "members": [{"member": "bare monoclinic HfO₂(-111)", "note": "1s of C in SiMe2(NMe2)2, bonded to 3 H and Si; counted from free SiMe2(NMe2)2's C bonded to 3 H and Si; its sort is unchecked against measurements", "r²SCAN": -0.01, "HSE06": 0.0, "PBEsol": -0.03}, {"member": "fluorinated monoclinic HfO₂(-111), with 18.3 F per nm²", "note": "1s of C in SiMe2(NMe2)2, bonded to 3 H and Si; counted from free SiMe2(NMe2)2's C bonded to 3 H and Si; its sort is unchecked against measurements", "r²SCAN": 2.53, "HSE06": 2.6, "PBEsol": 2.43}, {"member": "hydroxylated monoclinic HfO₂(-111), with 2.3 terminal OH and 2.3 bridging OH per nm²", "note": "1s of C in SiMe2(NMe2)2, bonded to 3 H and Si; counted from free SiMe2(NMe2)2's C bonded to 3 H and Si; its sort is unchecked against measurements", "r²SCAN": -0.15, "HSE06": -0.13, "PBEsol": -0.19}], "agreement": {"margin": 0.1, "all methods": {"on_each_member's_sign": {"agree": 2, "disagree": 0, "too_close_to_tell": 1}, "on_each_pair's_order": {"agree": 3, "disagree": 0}}, "HSE06 against r²SCAN": {"on_each_member's_sign": {"agree": 2, "disagree": 0, "too_close_to_tell": 1}, "on_each_pair's_order": {"agree": 3, "disagree": 0}, "mean_difference": 0.0333, "mean_absolute_difference_as_percent_of_the_mean_size": 3.7, "mean_absolute_difference_in_changes_between_members_as_percent_of_their_mean_size": 2.2}, "PBEsol against r²SCAN": {"on_each_member's_sign": {"agree": 2, "disagree": 0, "too_close_to_tell": 1}, "on_each_pair's_order": {"agree": 3, "disagree": 0}, "mean_difference": -0.0533, "mean_absolute_difference_as_percent_of_the_mean_size": 5.9, "mean_absolute_difference_in_changes_between_members_as_percent_of_their_mean_size": 3.0}}}, {"quantity": "shift from the substrate's own line, of a surface atom that the species has changed, in eV", "methods_and_checks": ["Plane-wave PAW DFT in VASP 6.6.1, as the difference of total energies with and without a core hole, corrected on a surface for the hole's periodic images. Each functional takes the same structure, which r²SCAN+rVV10 in our DFT code relaxed, mostly from a learned potential's proposal. Each element's binding energies are tied to one measured line, so the functionals' agreement on their size shows little, and it's their changes between members that test them. The runs have a frozen core, and on our test molecules r²SCAN's 2p shifts of Al, Si, P and S were on average 6 to 7% larger than all-electron PySCF's, by up to 0.6 eV, and some metals' were off by as large a share or more. A small shift whose initial- and final-state parts nearly cancel can be off by a larger one. A member with unlike atoms of an element gives the sort that its note names. Unless the quantity names an element, that atom can be of another element from one member to the next, as the one that binds comes first. Outside metals each face has its own zero, its vacuum level, so a change of binding energy between faces includes that of their potentials, and spectra wouldn't show it as it stands. Members can differ in their site and coverage, and their own records have the known errors."], "members": [{"member": "bare monoclinic HfO₂(-111)", "note": "4f7/2 of surface Hf bonded to 6 O, and to N of the species; the mean of 1 at -0.13 and 1 at 0.19 in r²SCAN; its sort is unchecked against measurements", "r²SCAN": 0.03, "HSE06": 0.05, "PBEsol": 0.02}, {"member": "fluorinated monoclinic HfO₂(-111), with 18.3 F per nm²", "note": "4f7/2 of surface Hf bonded to 4 F and O, and to 2 N of the species; its sort is unchecked against measurements", "r²SCAN": 1.12, "HSE06": 1.15, "PBEsol": 1.1}, {"member": "hydroxylated monoclinic HfO₂(-111), with 2.3 terminal OH and 2.3 bridging OH per nm²", "note": "4f7/2 of surface Hf bonded to 6 O, and to N of the species; its sort is unchecked against measurements", "r²SCAN": 0.24, "HSE06": 0.27, "PBEsol": 0.21}], "agreement": {"margin": 0.1, "all methods": {"on_each_member's_sign": {"agree": 2, "disagree": 0, "too_close_to_tell": 1}, "on_each_pair's_order": {"agree": 3, "disagree": 0}}, "HSE06 against r²SCAN": {"on_each_member's_sign": {"agree": 2, "disagree": 0, "too_close_to_tell": 1}, "on_each_pair's_order": {"agree": 3, "disagree": 0}, "mean_difference": 0.0267, "mean_absolute_difference_as_percent_of_the_mean_size": 5.8, "mean_absolute_difference_in_changes_between_members_as_percent_of_their_mean_size": 0.9}, "PBEsol against r²SCAN": {"on_each_member's_sign": {"agree": 2, "disagree": 0, "too_close_to_tell": 1}, "on_each_pair's_order": {"agree": 3, "disagree": 0}, "mean_difference": -0.02, "mean_absolute_difference_as_percent_of_the_mean_size": 4.3, "mean_absolute_difference_in_changes_between_members_as_percent_of_their_mean_size": 1.8}}}]}